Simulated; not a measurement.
{"formula": "NdScSb", "space_group": "I4/mmm", "property": "orbital make-up of the electronic states", "method": {"name": "r²SCAN+rVV10, with Löwdin's projections of the states", "program": "our DFT code", "known_error": "In our tests on 61 crystals, our DFT code and VASP agreed within 0.05 eV on a centre and 1 point on a share nine times in ten, but another choice of orbitals often changes a share by 10 to 60% of itself, and typically moves a centre by 0.1 eV, or by 0.3 for an early metal's d and 0.7 for a metal's p."}, "notes": ["Our DFT code projects the states on free atoms' orbitals, made orthogonal by Löwdin's method, and our own script averages over energy, so counts and shares are approximate.", "A shell's centre is the mean energy of the middle 80% of its filled states, over all its element's atoms, and its marks are the means around their 10% and 90% points. Its count includes its share of the bonds, so a formally empty shell has one too.", "Energies are from the Fermi level, and states are counted down to −17 eV. A shell may have gaps between its marks, so its centre is a mean and needn't be a level. Weight in a distant band can pull a mark far out, and the centre too.", "Densities of states are of both spins, and are converged to about 5%, except beside narrow peaks and in dips. Those at the Fermi level are averaged over about 0.1 eV, so beside a steep edge they take in its tail.", "The rest of the states lies in shells that aren't named, such as most elements' outer s, or in no orbital, as between the atoms. Most metals' empty p shells aren't projected on, so their neighbours' counts and shares take in part of that weight.", "The d shells of Nd and Sc are wide enough to take in part of the neighbours' states, so their weight in the filled states and at the Fermi level can be too high.", "These states are calculated without spin–orbit coupling, which would split Sb 5p.", "The remaining notes are on the crystal's structure and ground state.", "Nd is calculated as trivalent, with its 4f electrons held in the core, so their moment and levels are left out. Its PAW file is pslibrary's, regenerated with an added f projector that was set by agreement with VASP.", "The ground state's values with spin–orbit coupling are our DFT code's without it, plus the changes that VASP finds in r²SCAN, since our DFT code can't add it with our PAW files that hold 4f electrons in the core.", "r²SCAN+rVV10 can give a metal moments that are too large, or that the real one lacks, and can choose the wrong order."], "structure": {"cell": {"a": 4.453, "c": 16.477}, "sites": [["Nd", "4e", 0, 0, 0.1754], ["Sc", "4c", 0, 0.5, 0], ["Sb", "4e", 0, 0, 0.3735]], "relaxed_in": "r²SCAN+rVV10", "starting_structure": "a calculated one from the Materials Project"}, "values": {"filled_shells": {"Nd 5d": {"electrons_per_atom": 2.4, "centre_eV": -1.74, "lower_mark_eV": null, "upper_mark_eV": -0.2}, "Sc 3d": {"electrons_per_atom": 1.8, "centre_eV": -1.4, "lower_mark_eV": -4.5, "upper_mark_eV": -0.2}, "Sb 5s": {"electrons_per_atom": 1.5, "centre_eV": -9.83, "lower_mark_eV": -10.2, "upper_mark_eV": -8.9}, "Sb 5p": {"electrons_per_atom": 3.8, "centre_eV": -3.08, "lower_mark_eV": -4.3, "upper_mark_eV": -2.1}}, "states_at_the_fermi_level_per_eV_per_atom": 0.88, "mean_states_per_eV_per_atom_in_ranges_from_the_fermi_level": {"−1.5 to 0 eV": 0.66, "−0.3 to 0 eV": 0.92, "0 to 0.3 eV": 0.83, "0 to 1.5 eV": 0.8}, "shares_at_the_fermi_level_percent": {"Sc 3d": 54, "Nd 5d": 34, "Sb 5p": 3, "the rest": 8}, "states_at_the_fermi_level_per_eV_per_atom_of_its_element": {"Nd 5d": 0.9, "Sc 3d": 1.43, "Sb 5s": 0.008, "Sb 5p": 0.087}}, "ground_state": {"method": "r²SCAN+rVV10", "program": "our DFT code", "energy_above_hull_meV_per_atom": 0, "magnetic_order_without_4f_moments": "antiferromagnetic"}, "notes_on_the_results": {"notes": ["Part of Nd 5d lies far down, among the s bands, which pull its lower mark down to −5.8 eV, so that isn't given as a value.", "Within 1.5 eV of the Fermi level the density of states, per eV and atom and averaged over about 0.1 eV, is highest (1.34) at −0.35 eV. It stays above half of that from −0.58 to +0.68 eV. Within 1.5 eV of the Fermi level it is lowest (0.29) at the lower end of that range."]}, "run_times": {"this_property": ["Our DFT code, r²SCAN+rVV10 single point with density of states (12 atoms, 192 k-points, 900-point k-mesh for the density of states, spin-polarised): 63 s on 16 vCPUs (AMD EPYC)."]}}